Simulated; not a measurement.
{"molecule": "Ru(allyl)I", "what": "How (allyl)iodoruthenium ionises, takes up an electron and breaks into ions, in the gas", "formula": "C3H5IRu", "ligands": {"allyl": "allyl"}, "about": "Each species is calculated as one molecule in vacuum, in its lowest form found. Molecules are chosen to fill series, and some have never been made.", "series": ["The ions of Ru(allyl)X, in the gas", "The ions of Ru(allyl)₂₋ₙIₙ, in the gas", "The ions of Ru(allyl)I(CO)ₙ, in the gas", "Ions by the loss of allyl from Ru(allyl)X, in the gas", "Ions by the loss of allyl from Ru(allyl)I(CO)ₙ, in the gas", "Ions by the loss of X from Ru(allyl)X, in the gas", "Ions by the loss of I from Ru(allyl)I(CO)ₙ, in the gas"], "method": {"program": "PySCF 2.15.1, with density fitting. Our own code converges most of its orbitals, by direct minimisation, moves the atoms, and does some of its sums in a faster order.", "structures": "Relaxed in ωB97X-D3(BJ) and def2-TZVP (def2-SVP on C and H past 12 atoms), with core potentials beyond Kr, and with diffuse s and p functions for an anion. Differences of its forces gave the harmonic vibrations. Hirshfeld's charges and spins rest on spherical, spin-restricted Hartree–Fock atoms in their ground configurations, with fractional fillings.", "search": "A neutral's shapes, conformers and spins were searched with the learned potential OrbMol-v2, and then with DFT. Each ion was relaxed in its likely spins, first in def2-SVP, from the neutral's structure, from forms that the potential proposed and, with up to 8 atoms, from stretched and bent ones. It's the lowest form that any start reached, even if its bonds changed. Other isomers weren't searched for, and may lie lower.", "energies": "Differences of single points on those structures, with all electrons and scalar relativity (X2C), in x2c-TZVPPall with diffuse s, p and d functions (on H, x2c-TZVPall with a diffuse s). Each electronic state is the lowest found in ωB97X-D3(BJ), and the other methods start from it. Open shells are unrestricted, and so is a singlet where that was found to lower it. The main method is ωB97M-V, whose VV10 term is added after convergence, and B2GP-PLYP is a double hybrid. Each species has the spin that is lowest in ωB97M-V, unless all three other functionals put another lower. PBE0, and r²SCAN more so, tend to spread a hole or an extra electron too widely, which makes such ions too stable. An anion counts only if it holds its electron, in ωB97M-V and at its own structure, since the energy of one that doesn't depends on the basis.", "CCSD(T)": "On BHandHLYP's determinant of the same state, in x2c-QZVPPall with diffuse s to f functions (on H, x2c-TZVPPall with diffuse s and p). The empty orbitals are cut to the natural ones with fillings over about 10⁻⁴, and MP2 adds the rest. The valence is correlated, with the outer core of groups 1 to 12 and the filled d shell of groups 13 and 14. It isn't extrapolated to a complete basis.", "shared_terms": "Every method's value includes the same spin–orbit shift, from two-component X2C with Boettger's screening, in a split-valence basis, with 30% exact and 70% non-collinear Slater exchange, whose spin part is scaled where a transition metal's spin would otherwise change. In tests that scaling itself lowered a state by up to 0.14 eV (2% of an ionisation energy), and which states had it isn't recorded. The shift can also miss much of a degenerate level's lowering, which matters most in small radicals of heavy metals. Adiabatic values and thresholds are for 0 K, with the same unscaled zero-point energies. Vertical ones have none. An affinity is positive where the anion lies below the neutral.", "neutrals_whose_search_was_refined_in_PBE0-D3(BJ)_in_dft": ["RuI", "allyl", "Ru(allyl)"]}, "checks_against_measurements": ["On 24 measured vertical ionisation energies of transition metals' compounds (d⁰ and d¹⁰ halides and oxides, metallocenes and two carbonyls), ωB97M-V is off by a mean of 0.22 eV (2.3%), which passes the limit of 5% that was set beforehand, as do its trends. It had no case like this one, so this counts as unchecked.", "On 23 measured adiabatic ionisation energies of transition metals' compounds (small oxides, carbonyls, Cp compounds and three monofluorides), ωB97M-V is off by a mean of 0.22 eV (2.9%), which passes the limit of 5% that was set beforehand, as do its trends. It had no case like this one, so this counts as unchecked.", "On 36 measured adiabatic electron affinities of transition metals' compounds (mostly oxides and carbonyls, with only two halides), ωB97M-V is off by a mean of 0.20 eV (9.8%), which passes the limit of 12% that was set beforehand, as do its trends. It had no case like this one, so this counts as unchecked.", "On 14 measured vertical detachment energies (two thirds of them of metal halides' closed-shell anions), ωB97M-V is off by a mean of 0.13 eV (2.7%), but that is too few to judge. It gave no value for 1 more. Its mean signed error is -2.0%, and its largest is 0.22 eV. Its differences between related molecules are 17% off, and 5 of the 5 that are clearly not zero have the right sign. The other methods' mean errors are PBE0-D3(BJ) 11.1% on 14, r²SCAN-D4 15.0% on 14, B2GP-PLYP-D3(BJ) 5.4% on 14, CCSD(T) 1.2% on 14.", "On 16 measured thresholds of dissociative ionisation (of halomethanes, three hydrides and three carbonyls), ωB97M-V is off by a mean of 0.25 eV (2.1%), which passes the limit of 3% that was set beforehand, as do its trends. It had no case like this one, so this counts as unchecked.", "Vertical affinities and the other thresholds have no check of their own."], "check_of_the_search": "120 of these molecules, of up to 25 atoms, were drawn at random and calculated again from other starts, with twice the search. Of 63 main-group ones, 59 kept their ionisation energies and adiabatic affinity within 0.05 eV (about 0.5% of an ionisation energy), and in 1 a value changed by over 0.2 eV or only one search found the ion. Of 57 with a transition metal, 54 kept their ionisation energies and adiabatic affinity within 0.05 eV (about 0.5% of an ionisation energy), and in none a value changed by over 0.2 eV or only one search found the ion.", "check_in_a_second_code": "Psi4 1.11 repeated ωB97M-V's single points for 56 small molecules drawn at random, from its own first guess and with no search for the electronic state. Of 99 adiabatic ionisation energies and affinities, 88 agree within 0.02 eV (about 0.2% of an ionisation energy, or 1% of an affinity), and 9 differ by over 0.1 eV. In 8 of those Psi4's total energies are the higher, as they would be if it stopped in a higher state. The median difference is 0.3 meV. ", "doubts": ["ωB97X-D3(BJ)'s bonds from iodine to heavy atoms are often 1 to 2% shorter than PBE0-D3(BJ)'s, and probably too short and stiff. We estimate that this lowers every method's vertical affinity and detachment energy by about 0.05 eV for each iodine, and by up to 0.3 eV (10 to 17%) in SnI4.", "Some of these results are doubtful; see the notes after them."], "ionisation": {"vertical_ionisation_energy": {"eV": {"ωB97M-V": 8.06, "PBE0-D3(BJ)": 7.87, "r²SCAN-D4": 7.73, "B2GP-PLYP-D3(BJ)": 8.07, "CCSD(T)": 7.98}, "agreement": "They agree on its sign, and span 0.34 eV (4% of ωB97M-V's).", "of_which_eV": {"spin–orbit": -0.03}}, "adiabatic_ionisation_energy": {"eV": {"ωB97M-V": 7.83, "PBE0-D3(BJ)": 7.79, "r²SCAN-D4": 7.7, "B2GP-PLYP-D3(BJ)": 7.65, "CCSD(T)": 7.74}, "agreement": "They agree on its sign, and span 0.18 eV (2% of ωB97M-V's).", "of_which_eV": {"zero-point": 0.03, "spin–orbit": -0.03}}, "the_ion's_relaxation_from_the_neutral's_structure_in_ωB97M-V_eV": -0.27, "the_orbital_that_is_emptied_in_ωB97M-V": {"percent_on": {"Ru 4d": 51, "I 5p": 42}, "rms_radius_Å": 1.9, "without_that_electron_it_is_a": "quartet"}}, "attachment": {"vertical_electron_affinity": {"eV": {"ωB97M-V": 1.8, "PBE0-D3(BJ)": 1.67, "r²SCAN-D4": 1.65, "B2GP-PLYP-D3(BJ)": 1.88, "CCSD(T)": 1.86}, "agreement": "They agree on its sign, and span 0.23 eV (13% of ωB97M-V's).", "of_which_eV": {"spin–orbit": 0.01}}, "adiabatic_electron_affinity": {"eV": {"ωB97M-V": 1.93, "PBE0-D3(BJ)": 1.8, "r²SCAN-D4": 1.78, "B2GP-PLYP-D3(BJ)": 2.0, "CCSD(T)": 1.99}, "agreement": "They agree on its sign, and span 0.22 eV (11% of ωB97M-V's).", "of_which_eV": {"zero-point": 0.04, "spin–orbit": 0.01}}, "anion's_vertical_detachment_energy": {"eV": {"ωB97M-V": 1.98, "PBE0-D3(BJ)": 1.84, "r²SCAN-D4": 1.81, "B2GP-PLYP-D3(BJ)": 2.04, "CCSD(T)": 2.03}, "agreement": "They agree on its sign, and span 0.23 eV (12% of ωB97M-V's).", "of_which_eV": {"spin–orbit": 0.01}}, "the_ion's_relaxation_from_the_neutral's_structure_in_ωB97M-V_eV": -0.09, "the_extra_electron's_orbital_in_the_relaxed_anion_in_ωB97M-V": {"percent_on": {"Ru 4d": 98}, "rms_radius_Å": 1.1, "without_that_electron_it_is_a": "triplet"}}, "breaking": {"a_threshold_is": "The least energy that an electron has to bring, for two parts at rest in their lowest forms. An ion can appear later than that, since no barrier or rate of breaking is calculated, and attachment happens only at the molecule's resonances, which aren't calculated either. A negative threshold means that the step gives out energy. To break a bond into neutrals or an ion pair, an electron usually has to excite the molecule first, which can take several eV more than the energy given. Only the breaks that are listed were calculated, and another, such as one within a ligand or the loss of H2 or HX, may need less.", "breaks": [{"parts": [{"species": "RuI", "name": "ruthenium monoiodide", "spins": {"RuI": "quartet", "RuI⁺": "quintet", "RuI⁻": "quintet"}, "in_ωB97M-V_eV": {"adiabatic ionisation energy": 7.99, "adiabatic electron affinity": 1.45}}, {"species": "allyl", "name": "allyl radical", "spins": {"allyl": "doublet", "allyl⁺": "singlet", "allyl⁻": "singlet"}, "in_ωB97M-V_eV": {"adiabatic ionisation energy": 8.01, "adiabatic electron affinity": 0.49}}], "thresholds": [{"bond dissociation energy at 0 K": "Ru(allyl)I → RuI + allyl", "eV": {"ωB97M-V": 2.94, "PBE0-D3(BJ)": 3.13, "r²SCAN-D4": 3.21, "B2GP-PLYP-D3(BJ)": 3.28, "CCSD(T)": 3.26}, "agreement": "They agree on its sign, and span 0.34 eV (12% of ωB97M-V's).", "of_which_eV": {"zero-point": -0.13, "spin–orbit": -0.03}}, {"dissociative ionisation": "e⁻ + Ru(allyl)I → RuI⁺ + allyl + 2 e⁻", "eV": {"ωB97M-V": 10.93, "PBE0-D3(BJ)": 10.87, "r²SCAN-D4": 10.87, "B2GP-PLYP-D3(BJ)": 11.06, "CCSD(T)": 11.03}, "agreement": "They agree on its sign, and span 0.19 eV (2% of ωB97M-V's).", "of_which_eV": {"zero-point": -0.12, "spin–orbit": -0.03}, "dissociation_energy_of_Ru(allyl)I⁺_into_these_in_ωB97M-V_eV": 3.1}, {"dissociative ionisation": "e⁻ + Ru(allyl)I → RuI + allyl⁺ + 2 e⁻", "eV": {"ωB97M-V": 10.95, "PBE0-D3(BJ)": 11.32, "r²SCAN-D4": 11.51, "B2GP-PLYP-D3(BJ)": 11.25, "CCSD(T)": 11.35}, "agreement": "They agree on its sign, and span 0.56 eV (5% of ωB97M-V's).", "of_which_eV": {"zero-point": -0.06, "spin–orbit": -0.03}, "dissociation_energy_of_Ru(allyl)I⁺_into_these_in_ωB97M-V_eV": 3.12}, {"dissociative attachment": "e⁻ + Ru(allyl)I → RuI⁻ + allyl", "eV": {"ωB97M-V": 1.48, "PBE0-D3(BJ)": 1.57, "r²SCAN-D4": 1.55, "B2GP-PLYP-D3(BJ)": 1.72, "CCSD(T)": 1.59}, "agreement": "They agree on its sign, and span 0.24 eV (16% of ωB97M-V's).", "of_which_eV": {"zero-point": -0.13, "spin–orbit": -0.01}, "dissociation_energy_of_Ru(allyl)I⁻_into_these_in_ωB97M-V_eV": 3.41}, {"dissociative attachment": "e⁻ + Ru(allyl)I → RuI + allyl⁻", "eV": {"ωB97M-V": 2.45, "PBE0-D3(BJ)": 2.73, "r²SCAN-D4": 2.87, "B2GP-PLYP-D3(BJ)": 2.81, "CCSD(T)": 2.79}, "agreement": "They agree on its sign, and span 0.42 eV (17% of ωB97M-V's).", "of_which_eV": {"zero-point": -0.2, "spin–orbit": -0.03}, "dissociation_energy_of_Ru(allyl)I⁻_into_these_in_ωB97M-V_eV": 4.38}, {"ion pair": "e⁻ + Ru(allyl)I → RuI⁻ + allyl⁺ + e⁻", "eV": {"ωB97M-V": 9.49, "PBE0-D3(BJ)": 9.76, "r²SCAN-D4": 9.86, "B2GP-PLYP-D3(BJ)": 9.7, "CCSD(T)": 9.67}, "agreement": "They agree on its sign, and span 0.37 eV (4% of ωB97M-V's).", "of_which_eV": {"zero-point": -0.06, "spin–orbit": -0.01}}]}, {"parts": [{"species": "Ru(allyl)", "name": "(allyl)ruthenium", "spins": {"Ru(allyl)": "doublet", "Ru(allyl)⁺": "triplet", "Ru(allyl)⁻": "singlet"}, "in_ωB97M-V_eV": {"adiabatic ionisation energy": 6.49, "adiabatic electron affinity": 0.3}}, {"species": "I", "name": "iodine atom", "spins": {"I": "doublet", "I⁺": "triplet", "I⁻": "singlet"}, "in_ωB97M-V_eV": {"adiabatic ionisation energy": 10.32, "adiabatic electron affinity": 2.92}}], "thresholds": [{"bond dissociation energy at 0 K": "Ru(allyl)I → Ru(allyl) + I", "eV": {"ωB97M-V": 2.88, "PBE0-D3(BJ)": 3.11, "r²SCAN-D4": 3.2, "B2GP-PLYP-D3(BJ)": 3.02, "CCSD(T)": 3.0}, "agreement": "They agree on its sign, and span 0.32 eV (11% of ωB97M-V's).", "of_which_eV": {"zero-point": -0.04, "spin–orbit": -0.29}}, {"dissociative ionisation": "e⁻ + Ru(allyl)I → Ru(allyl)⁺ + I + 2 e⁻", "eV": {"ωB97M-V": 9.37, "PBE0-D3(BJ)": 9.6, "r²SCAN-D4": 9.73, "B2GP-PLYP-D3(BJ)": 9.65, "CCSD(T)": 9.6}, "agreement": "They agree on its sign, and span 0.36 eV (4% of ωB97M-V's).", "of_which_eV": {"zero-point": -0.01, "spin–orbit": -0.28}, "dissociation_energy_of_Ru(allyl)I⁺_into_these_in_ωB97M-V_eV": 1.54}, {"dissociative ionisation": "e⁻ + Ru(allyl)I → Ru(allyl) + I⁺ + 2 e⁻", "eV": {"ωB97M-V": 13.2, "PBE0-D3(BJ)": 13.47, "r²SCAN-D4": 13.59, "B2GP-PLYP-D3(BJ)": 13.28, "CCSD(T)": 13.25}, "agreement": "They agree on its sign, and span 0.39 eV (3% of ωB97M-V's).", "of_which_eV": {"zero-point": -0.04, "spin–orbit": -0.5}, "dissociation_energy_of_Ru(allyl)I⁺_into_these_in_ωB97M-V_eV": 5.37}, {"dissociative attachment": "e⁻ + Ru(allyl)I → Ru(allyl)⁻ + I", "eV": {"ωB97M-V": 2.87, "PBE0-D3(BJ)": 3.0, "r²SCAN-D4": 2.99, "B2GP-PLYP-D3(BJ)": 2.95, "CCSD(T)": 2.81}, "agreement": "They agree on its sign, and span 0.19 eV (7% of ωB97M-V's).", "of_which_eV": {"zero-point": -0.06}, "dissociation_energy_of_Ru(allyl)I⁻_into_these_in_ωB97M-V_eV": 4.79}, {"dissociative attachment": "e⁻ + Ru(allyl)I → Ru(allyl) + I⁻", "eV": {"ωB97M-V": -0.04, "PBE0-D3(BJ)": 0.14, "r²SCAN-D4": 0.2, "B2GP-PLYP-D3(BJ)": 0.1, "CCSD(T)": 0.06}, "agreement": "They leave its sign open, as one is within 0.05 eV of zero, and span 0.24 eV.", "of_which_eV": {"zero-point": -0.04, "spin–orbit": 0.02}, "dissociation_energy_of_Ru(allyl)I⁻_into_these_in_ωB97M-V_eV": 1.88}, {"ion pair": "e⁻ + Ru(allyl)I → Ru(allyl)⁺ + I⁻ + e⁻", "eV": {"ωB97M-V": 6.45, "PBE0-D3(BJ)": 6.63, "r²SCAN-D4": 6.72, "B2GP-PLYP-D3(BJ)": 6.74, "CCSD(T)": 6.66}, "agreement": "They agree on its sign, and span 0.29 eV (4% of ωB97M-V's).", "of_which_eV": {"zero-point": -0.01, "spin–orbit": 0.03}}]}], "notes": ["In ωB97M-V the lowest dissociative ionisation here is e⁻ + Ru(allyl)I → Ru(allyl)⁺ + I + 2 e⁻, at 9.37 eV. It's the lowest in the other methods too.", "In ωB97M-V the lowest dissociative attachment here is e⁻ + Ru(allyl)I → Ru(allyl) + I⁻, at -0.04 eV. It's the lowest in the other methods too."]}, "structures": [{"species": "Ru(allyl)I", "spin": "triplet", "⟨S²⟩_in_ωB97M-V": 2.02, "spins_relaxed": ["singlet", "triplet", "quintet"], "electronic_energies_of_other_low_spins_over_this_one_eV": {"singlet": {"ωB97M-V": 0.34, "PBE0-D3(BJ)": 0.36, "r²SCAN-D4": 0.36, "B2GP-PLYP-D3(BJ)": 0.37, "note": "This is a mixture of spins (⟨S²⟩ is 0.98 in ωB97M-V), so the pure singlet's gap may differ much. It's probably about twice as large."}}, "starts_relaxed": {"by the learned potential": 78, "by DFT": 4}, "in_ωB97X-D3(BJ)": {"parts": [{"part": "Ru", "count": 1, "Hirshfeld_charge_e": 0.39, "Hirshfeld_spin": 1.93}, {"part": "allyl", "count": 1, "distances_Å": {"Ru–C": [2.103, 2.103, 2.107]}, "Hirshfeld_charge_e": -0.07, "Hirshfeld_spin": 0.01}, {"part": "I", "count": 1, "distances_Å": {"Ru–I": 2.576}, "Hirshfeld_charge_e": -0.32, "Hirshfeld_spin": 0.06}], "angles_degrees": {"I–Ru–allyl": [169]}, "zero_point_energy_eV": 1.945, "atoms_Å": "Ru 0.000 0.000 0.000; C 0.124 1.747 1.172; C 0.420 2.053 -0.179; C 1.465 1.298 -0.768; H 0.935 1.566 1.875; H -0.790 2.133 1.612; H -0.282 2.610 -0.792; H 2.370 1.092 -0.199; H 1.597 1.335 -1.845; I -0.526 -2.519 0.113"}}, {"species": "Ru(allyl)I⁺", "spin": "doublet", "⟨S²⟩_in_ωB97M-V": 0.77, "spins_relaxed": ["doublet", "quartet", "sextet"], "electronic_energies_of_other_low_spins_over_this_one_eV": {"quartet": {"ωB97M-V": 0.02, "PBE0-D3(BJ)": -0.09, "r²SCAN-D4": -0.13, "B2GP-PLYP-D3(BJ)": 0.17}}, "starts_relaxed": {"by the learned potential": 40, "by DFT": 7}, "in_ωB97X-D3(BJ)": {"parts": [{"part": "Ru", "count": 1, "Hirshfeld_charge_e": 0.61, "Hirshfeld_spin": 0.92}, {"part": "allyl", "count": 1, "distances_Å": {"Ru–C": [2.073, 2.073, 2.109]}, "Hirshfeld_charge_e": 0.28, "Hirshfeld_spin": -0.02}, {"part": "I", "count": 1, "distances_Å": {"Ru–I": 2.436}, "Hirshfeld_charge_e": 0.11, "Hirshfeld_spin": 0.11}], "angles_degrees": {"I–Ru–allyl": [105]}, "zero_point_energy_eV": 1.977, "atoms_Å": "Ru 0.000 0.000 0.000; C -0.625 1.871 0.636; C -0.490 1.900 -0.773; C 0.742 1.437 -1.297; H 0.226 2.154 1.264; H -1.600 1.994 1.092; H -1.367 1.965 -1.408; H 1.675 1.694 -0.785; H 0.837 1.220 -2.354; I -1.890 -1.083 -1.091"}}, {"species": "Ru(allyl)I⁻", "spin": "doublet", "⟨S²⟩_in_ωB97M-V": 0.76, "spins_relaxed": ["doublet", "quartet"], "starts_relaxed": {"by the learned potential": 26, "by DFT": 3}, "in_ωB97X-D3(BJ)": {"parts": [{"part": "Ru", "count": 1, "Hirshfeld_charge_e": 0.08, "Hirshfeld_spin": 1.0}, {"part": "allyl", "count": 1, "distances_Å": {"Ru–C": [2.043, 2.084, 2.086]}, "Hirshfeld_charge_e": -0.55, "Hirshfeld_spin": -0.01}, {"part": "I", "count": 1, "distances_Å": {"Ru–I": 2.654}, "Hirshfeld_charge_e": -0.52, "Hirshfeld_spin": 0.01}], "angles_degrees": {"I–Ru–allyl": [176]}, "zero_point_energy_eV": 1.903, "atoms_Å": "Ru 0.000 0.000 0.000; C 0.036 1.739 1.152; C 0.306 2.007 -0.228; C 1.426 1.305 -0.781; H 0.869 1.711 1.861; H -0.883 2.132 1.585; H -0.403 2.542 -0.858; H 2.353 1.248 -0.205; H 1.591 1.360 -1.856; I -0.730 -2.551 0.021"}}], "notes_on_the_results": {"doubts": ["ωB97M-V is 0.40 eV from CCSD(T) for e⁻ + Ru(allyl)I → RuI + allyl⁺ + 2 e⁻, so the main value is unsure.", "The spin–orbit shift, which is only rough for a transition metal's ions, is 0.50 eV for e⁻ + Ru(allyl)I → Ru(allyl) + I⁺ + 2 e⁻.", "The methods disagree on the spin of Ru(allyl)I⁺: the quartet is lower in PBE0-D3(BJ) and r²SCAN-D4, by up to 0.13 eV. The relaxed Ru(allyl)I⁺ is taken as the doublet in every method.", "The triplet of Ru(allyl)⁻ lies too close to its singlet to be sure of its spin.", "In ωB97M-V, Ru(allyl)⁻ is a mixture of spins (⟨S²⟩ is 0.88, against 0.00 for a pure singlet), and no energy is corrected for that.", "The run of Ru(allyl)⁻ with spin–orbit coupling didn't converge in its own spin, so its values lack that shift."]}, "run_times": ["search over shapes, conformers and spins, with the learned potential OrbMol-v2 (10 atoms): 59 s on 4 vCPUs (AMD EPYC).", "ωB97X-D3(BJ) relaxations of a neutral species, with its vibrations, and its single points in four functionals and with spin–orbit coupling, and its ions at that structure, its Hartree–Fock orbitals and its dipole in small fields, in PySCF (10 atoms): 1,760 s on 8 vCPUs (AMD EPYC).", "CCSD(T) in a quadruple-zeta basis, in PySCF, 12 runs (9 to 10 atoms): 301 to 4,104 s each on 16 vCPUs (AMD EPYC, Intel Xeon).", "search over the ions' shapes, conformers and spins, with the learned potential OrbMol-v2, 3 runs (8 to 10 atoms): 38 to 67 s each on 4 vCPUs (AMD EPYC, Intel Xeon).", "ωB97X-D3(BJ) relaxations of a cation, with its vibrations, and its single points in four functionals and with spin–orbit coupling, in PySCF (10 atoms): 1,134 s on 8 vCPUs (Intel Xeon).", "ωB97X-D3(BJ) relaxations of an anion, with its vibrations, and its single points in four functionals and with spin–orbit coupling, in PySCF (10 atoms): 1,067 s on 8 vCPUs (Intel Xeon).", "ωB97X-D3(BJ) relaxations of a neutral species, with its vibrations, and its single points in four functionals and with spin–orbit coupling, and its ions at that structure, its Hartree–Fock orbitals and its dipole in small fields, in PySCF, 4 runs (1 to 9 atoms): 43 to 1,168 s each on 4 vCPUs (AMD EPYC, Intel Xeon).", "CCSD(T) in a quadruple-zeta basis, in PySCF, 3 runs (2 atoms): 108 to 372 s each on 8 vCPUs (AMD EPYC, Intel Xeon).", "ωB97X-D3(BJ) relaxations of a cation, with its vibrations, and its single points in four functionals and with spin–orbit coupling, in PySCF, 4 runs (1 to 9 atoms): 61 to 805 s each on 4 vCPUs (AMD EPYC, Intel Xeon).", "ωB97X-D3(BJ) relaxations of an anion, with its vibrations, and its single points in four functionals and with spin–orbit coupling, in PySCF, 4 runs (1 to 9 atoms): 39 to 1,515 s each on 4 vCPUs (AMD EPYC, Intel Xeon).", "CCSD(T) in a quadruple-zeta basis, in PySCF, 6 runs (1 to 8 atoms): 11 to 119 s each on 4 vCPUs (AMD EPYC)."]}